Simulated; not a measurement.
{"formula": "Cu3AuZn6", "space_group": "P2_1/m", "property": "electric field gradients and quadrupole couplings", "method": {"name": "r²SCAN", "program": "dft", "known_error": "These runs use's own PAW data, which differ from the ground state's."}, "notes": ["The gradients are for atoms at rest. Vzz is the tensor's principal value of largest size. A coupling is the size of eQVzz/h, for the isotope's tabulated quadrupole moment Q (Stone, IAEA, INDC(NDS)-0833, 2021). A site's number counts its element's sites in the structure's order.", "Spin–orbit coupling is left out, which can move the gradients at and beside Au. In our tests it moved some heavy elements' by next to nothing, and Bi's in Bi₂Se₃ by over half."], "caution": "Some of these results are doubtful; see the notes after them.", "structure": {"cell": {"a": 7.146, "b": 4.272, "c": 9.352, "beta": 109.56}, "sites": [["Cu", "2e", 0.1031, 0.25, 0.2278], ["Cu", "2e", 0.2964, 0.25, 0.0314], ["Cu", "2e", 0.6987, 0.25, 0.6419], ["Au", "2e", 0.88, 0.25, 0.4224], ["Zn", "2e", 0.0852, 0.25, 0.7414], ["Zn", "2e", 0.3099, 0.25, 0.5215], ["Zn", "2e", 0.4827, 0.25, 0.3219], ["Zn", "2e", 0.5008, 0.25, 0.8355], ["Zn", "2e", 0.6945, 0.25, 0.1245], ["Zn", "2e", 0.8975, 0.25, 0.9351]], "relaxed_in": "r²SCAN", "starting_structure": "a calculated one from the Alexandria database"}, "values": {"sites": {"Cu1": {"Vzz_1e21_V_per_m2": 0.64, "asymmetry": 0.23, "isotope": "63Cu", "quadrupole_coupling_size_MHz": 3.39, "highest_NQR_line_MHz": 1.71}, "Cu2": {"Vzz_1e21_V_per_m2": -0.8, "asymmetry": 0.02, "isotope": "63Cu", "quadrupole_coupling_size_MHz": 4.28, "highest_NQR_line_MHz": 2.14}, "Cu3": {"Vzz_1e21_V_per_m2": 0.67, "asymmetry": 0.66, "isotope": "63Cu", "quadrupole_coupling_size_MHz": 3.55, "highest_NQR_line_MHz": 1.9}, "Au": {"Vzz_1e21_V_per_m2": -2.98, "asymmetry": 0.84, "Vzz_axis": "towards a neighbouring Cu", "isotope": "197Au", "quadrupole_coupling_size_MHz": 39.4, "highest_NQR_line_MHz": 21.9}, "Zn1": {"Vzz_1e21_V_per_m2": 1.12, "asymmetry": 0.94, "isotope": "67Zn", "quadrupole_coupling_size_MHz": 3.29, "highest_NQR_line_MHz": 0.88}, "Zn2": {"Vzz_1e21_V_per_m2": -1.09, "asymmetry": 0.9, "isotope": "67Zn", "quadrupole_coupling_size_MHz": 3.22, "highest_NQR_line_MHz": 0.866}, "Zn3": {"Vzz_1e21_V_per_m2": -1.39, "asymmetry": 0.68, "isotope": "67Zn", "quadrupole_coupling_size_MHz": 4.11, "highest_NQR_line_MHz": 1.14}, "Zn4": {"Vzz_1e21_V_per_m2": 1.58, "asymmetry": 0.03, "isotope": "67Zn", "quadrupole_coupling_size_MHz": 4.66, "highest_NQR_line_MHz": 1.4}, "Zn5": {"Vzz_1e21_V_per_m2": -1.07, "asymmetry": 0.57, "isotope": "67Zn", "quadrupole_coupling_size_MHz": 3.17, "highest_NQR_line_MHz": 0.9}, "Zn6": {"Vzz_1e21_V_per_m2": 1.01, "asymmetry": 0.03, "isotope": "67Zn", "quadrupole_coupling_size_MHz": 2.99, "highest_NQR_line_MHz": 0.898}}}, "ground_state": {"method": "r²SCAN", "program": "dft", "energy_above_hull_meV_per_atom": 36, "magnetic_order": "none"}, "notes_on_the_results": {"notes": ["At Au, a coarser mesh of k-points changes the gradient by 13%.", "By Löwdin's projections in the DFT code, Au's d orbitals hold 9.77 electrons, and dxy + dx²−y² − (dxz + dyz)/2 − dz² is 0.00, with z along the axis of Vzz. These counts move charge from anions to cations, so they compare only between sites with like neighbours, and to about 0.03 electron. A positive imbalance makes Vzz more positive, but uneven p orbitals, which aren't counted, often outweigh it.", "The gradient at Au is less sure than the known error says. Those of linear gold(I) were 11 to 38% too small, and those of square-planar gold(III) up to 1.9 mm/s off, most of all where the measured one is near zero.", "At Cu1, Cu2, Cu3, Zn1, Zn2, Zn3, Zn4, Zn5 and Zn6, a coarser mesh of k-points may change the gradient by up to a quarter, or by 0.04 × 10²¹ V/m² where it is small.", "Where the asymmetry is near 1, Vzz's sign and axis say little."]}, "run_times": {"this_property": ["r²SCAN single point with electric field gradients (20 atoms, 700 k-points): 43 s on 16 vCPUs (Intel Xeon).", "r²SCAN single point with electric field gradients on a coarser k-mesh as a check (20 atoms, 320 k-points): 2.1 min on 4 vCPUs (Intel Xeon).", "r²SCAN single point (20 atoms, 324 k-points): 70 s on 16 vCPUs (Intel Xeon).", "Together these used 38 vCPU-minutes."]}}